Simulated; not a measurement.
{"conductor": "Cu (fcc)", "boundary": "Σ13 (510)[001] symmetric tilt boundary", "disorientation_deg": 22.6, "guest": "Ni", "series": ["The resistance that guests add to the Σ13 (510)[001] symmetric tilt boundary of Cu (fcc)", "The resistance that Ni adds to conductors' grain boundaries"], "method": "Landauer transmission at zero bias between two semi-infinite perfect crystals, from plane-wave PAW DFT in our DFT code, in r²SCAN, PBEsol and LAK (the meta-GGA of Lebeda, Aschebrock and Kümmel), all on one structure. The junction's potential comes from a slab of 138 atoms, with about 15 Å or more of each crystal, k-points that span 38 Å or more, a Gaussian smearing of 0.1 eV and no search for lower electronic states. Each crystal's potential comes from a bulk run of its own. The plane waves fade out smoothly around 480 eV in r²SCAN, 360 eV in PBEsol and 570 eV in LAK. The conductance per area, G, is averaged over the electrons' energies at 300 K, with the atoms at rest, and is summed over 1,397 inequivalent k-points in r²SCAN, which the program refined. With G₁ and G₂ the perfect crystals' ballistic conductances, the specific resistance is 1/G − (1/G₁ + 1/G₂)/2, a formula that takes the arriving electrons' directions to be randomised. 1 fΩ m² is 10⁻¹⁵ Ω m². Those sizes and methods are of the cell with 3.07 guests per nm². The clean boundary has the same cutoffs, in its own repeat.", "structure_found_by": "The clean boundary is flat, ordered and at 0 K. 1,031 trials on interatomic potentials, ranked by the learned potential PET-MAD, proposed its forms. r²SCAN relaxed the best in a periodic bicrystal, whose boundaries are about 12 Å apart, and this is the lowest that ended soundly, or the simplest that ties with it. It was then set between two perfect crystals at r²SCAN's lattice, which were held at the offset of that bicrystal's grains, and r²SCAN relaxed the 18 Å between them again, in a slab with about 7 Å or more of each. At 1.02 guests per nm², a learned potential proposed the guest's sites, r²SCAN relaxed 11 of them, and the lowest sound one was taken. Each denser cell starts from that site in a smaller repeat, with no new search, so it needn't be the lowest form at its coverage, and whether it would form wasn't calculated. Every cell was relaxed as a bicrystal with guests at one of its two boundaries, whose grains could part and slide, and then between perfect crystals as the clean one was. The guests are an ordered array, and not a random one. The dilute guest had no moment over 0.1 μB, so no cell has spin.", "tests": "On 15 ordered grain boundaries in 11 conductors, 25 Å of each crystal in the slab changed the resistance by at most 0.5%. Relaxing a region about 10 Å thicker around each of those boundaries changed its resistance by at most 2%. As a second code, SIESTA with TBtrans repeated 200 of our smaller ordered boundaries in PBEsol, on the same structures and by the same formula. Of those, 95 had a guest, and 183 were drawn at random. It gave no result on 2 more. Our DFT code's whole resistance differed from SIESTA's by a median 1.3%, and by at most 20%. In seven null tests, in which the guest was the host's own atom in a shaken supercell, the resistance came within 1.5% of the clean boundary's, and our margin for a real change is twice that. Without the refined run, what the guests add in the main method moved by a median 0.2% of the clean boundary's resistance, and by at most 3%, in 51 cells of 19 cases. A null test at copper's coherent twin was then 3.6% off, so without that run the margin is 7% at a boundary that reflects under a tenth.", "lab_check": "We found no usable measurement of what a known amount of an impurity adds to a boundary's resistance. On elemental metals' clean boundaries this method missed its lab check, as in earlier studies, since real polycrystals resisted up to several times as much.", "the_dilute_site": {"about": "In r²SCAN, PBEsol and RPBE, on r²SCAN's structures, scaled to each method's lattice, at a fixed length and at 0 K. A negative energy favours the boundary over the guest's lowest site in the bulk. In 20 tests, twice the area moved such an energy by about 0.04 eV on average (3 to 6% of the mean size), and by 0.2 eV at most. The lab check above isn't of these energies.", "sort": "in place of Cu", "distance_from_the_boundary's_plane_A": 3.15, "segregation_energy_eV": {"r²SCAN": 0.01, "PBEsol": 0.01, "RPBE": 0.0}}, "by_coverage": [{"guests_per_nm2": 1.02, "guests'_spacing_along_their_rows_and_between_those_A": [9.1, 10.8], "doubts": ["Some of these results are doubtful; see the notes after them."], "results": {"r²SCAN": {"specific_resistance_fOhm_m2": 0.13, "conductance_per_fOhm_m2": 0.9846, "perfect_crystal's_ballistic_conductance_per_fOhm_m2": 1.13, "percent_of_channels_reflected": 12.8, "program's_estimate_of_the_k_sum's_error_in_the_conductance_percent": 0.3}, "PBEsol": {"specific_resistance_fOhm_m2": 0.129, "conductance_per_fOhm_m2": 0.9878, "perfect_crystal's_ballistic_conductance_per_fOhm_m2": 1.13, "percent_of_channels_reflected": 12.8, "program's_estimate_of_the_k_sum's_error_in_the_conductance_percent": 0.4}, "LAK": {"specific_resistance_fOhm_m2": 0.134, "conductance_per_fOhm_m2": 0.9785, "perfect_crystal's_ballistic_conductance_per_fOhm_m2": 1.13, "percent_of_channels_reflected": 13.1, "program's_estimate_of_the_k_sum's_error_in_the_conductance_percent": 0.2}}, "clean_boundary's_specific_resistance_fOhm_m2": {"r²SCAN": 0.112, "PBEsol": 0.111, "LAK": 0.115}, "added_resistance_fOhm_m2": {"r²SCAN": 0.018, "PBEsol": 0.018, "LAK": 0.018}, "added_as_percent_of_the_clean": {"r²SCAN": 16, "PBEsol": 16, "LAK": 16}, "agreement": "All 3 methods with a value have it raise the resistance, by 16%.", "in_r²SCAN": {"guest's_neighbours_within_1.25_times_its_shortest_bonds_A": {"Cu": [2.43, 2.43, 2.48, 2.48, 2.49, 2.49, 2.51, 2.55, 2.55, 2.58, 2.58, 2.59]}, "widening_over_the_clean_boundary_A": -0.01, "grains'_slide_from_the_start_A": 0.0, "largest_change_in_a_distance_under_3.5_A_from_the_start_A": 0.02, "guest's_Bader_charge_e": -0.07}, "notes_on_the_results": {"doubts": ["In r²SCAN and PBEsol and LAK this cell or the clean one lacks the second, refined self-consistent run, so their difference is less sure."]}}, {"guests_per_nm2": 3.07, "guests'_spacing_along_their_rows_and_between_those_A": [3.6, 9.1], "doubts": ["Some of these results are doubtful; see the notes after them."], "results": {"r²SCAN": {"specific_resistance_fOhm_m2": 0.17, "conductance_per_fOhm_m2": 0.9477, "perfect_crystal's_ballistic_conductance_per_fOhm_m2": 1.13, "percent_of_channels_reflected": 16.1, "program's_estimate_of_the_k_sum's_error_in_the_conductance_percent": 0.3}, "PBEsol": {"specific_resistance_fOhm_m2": 0.169, "conductance_per_fOhm_m2": 0.9511, "perfect_crystal's_ballistic_conductance_per_fOhm_m2": 1.13, "percent_of_channels_reflected": 16.0, "program's_estimate_of_the_k_sum's_error_in_the_conductance_percent": 0.4}, "LAK": {"specific_resistance_fOhm_m2": 0.175, "conductance_per_fOhm_m2": 0.9411, "perfect_crystal's_ballistic_conductance_per_fOhm_m2": 1.13, "percent_of_channels_reflected": 16.4, "program's_estimate_of_the_k_sum's_error_in_the_conductance_percent": 0.2}}, "clean_boundary's_specific_resistance_fOhm_m2": {"r²SCAN": 0.112, "PBEsol": 0.111, "LAK": 0.115}, "added_resistance_fOhm_m2": {"r²SCAN": 0.058, "PBEsol": 0.057, "LAK": 0.059}, "added_as_percent_of_the_clean": {"r²SCAN": 52, "PBEsol": 51, "LAK": 51}, "agreement": "All 3 methods with a value have it raise the resistance, by 51% to 52%.", "in_r²SCAN": {"guest's_neighbours_within_1.25_times_its_shortest_bonds_A": {"Cu": [2.43, 2.43, 2.48, 2.48, 2.48, 2.48, 2.5, 2.55, 2.55, 2.58, 2.59, 2.59]}, "widening_over_the_clean_boundary_A": -0.04, "grains'_slide_from_the_start_A": 0.01, "largest_change_in_a_distance_under_3.5_A_from_the_start_A": 0.04, "guest's_Bader_charge_e": -0.07}, "notes_on_the_results": {"doubts": ["In r²SCAN and PBEsol and LAK this cell or the clean one lacks the second, refined self-consistent run, so their difference is less sure."]}}], "the_boundary": {"about": "In r²SCAN, for the clean boundary in the periodic bicrystal. A bond joins atoms within 3.05 Å. An atom is disturbed if its neighbours lie, as a root mean square, over a tenth of the shortest bond from their places in either grain.", "lattice_constants_A": [3.576, 3.576, 3.576], "energy_J_m2": 0.942, "excess_volume_A3_per_A2": 0.22, "repeat's_area_A2": 32.6, "the_boundary's_plane_is": "a mirror", "disturbed_atoms_per_nm2": 30.7, "net_bonds_missing_per_nm2": 6.1, "shortest_distances_A": {"bicrystal": {"Cu–Cu": 2.31}, "bulk": {"Cu–Cu": 2.53}}}, "structure_at_3.07_guests_per_nm2": {"guest's_place_among_the_atoms_between_counted_from_0": 17, "repeat_in_the_plane_A": [[3.5757, 0.0, 0.0], [0.0, 9.1162, 0.0]], "lower_crystal": {"fills_the_heights_below_A": 2.932, "vectors_A": [[-3.5757, 0.0, 0.0], [0.0, -9.1162, 0.0], [1.7878, -1.7531, 0.3506]], "atoms_A": [["Cu", 2.684, 5.438, 5.912]]}, "atoms_between_A": [["Cu", 2.684, 1.229, 3.109], ["Cu", 0.896, 8.59, 3.463], ["Cu", 2.684, 6.837, 3.818], ["Cu", 0.896, 5.093, 4.163], ["Cu", 2.684, 3.342, 4.504], ["Cu", 0.896, 1.583, 4.857], ["Cu", 2.684, 8.939, 5.216], ["Cu", 0.896, 7.185, 5.58], ["Cu", 2.684, 5.433, 5.936], ["Cu", 0.896, 3.692, 6.261], ["Cu", 2.684, 1.946, 6.596], ["Cu", 0.896, 0.19, 6.959], ["Cu", 2.684, 7.541, 7.327], ["Cu", 0.896, 5.764, 7.698], ["Cu", 2.684, 4.006, 8.051], ["Cu", 0.896, 2.319, 8.361], ["Cu", 2.684, 0.571, 8.676], ["Ni", 0.896, 7.898, 9.002], ["Cu", 2.684, 6.065, 9.384], ["Cu", 0.896, 4.31, 9.898], ["Cu", 2.684, 2.712, 10.25], ["Cu", 0.896, 0.968, 10.374], ["Cu", 2.684, 8.19, 10.62], ["Cu", 0.896, 6.4, 10.975], ["Cu", 0.896, 2.977, 12.139], ["Cu", 2.684, 1.137, 12.142], ["Cu", 0.897, 8.495, 12.142], ["Cu", 2.684, 4.818, 12.148], ["Cu", 0.897, 6.382, 13.295], ["Cu", 2.684, 8.184, 13.66], ["Cu", 0.896, 0.981, 13.905], ["Cu", 2.684, 2.709, 14.041], ["Cu", 0.897, 4.299, 14.394], ["Cu", 2.685, 6.033, 14.898], ["Cu", 0.897, 7.888, 15.298], ["Cu", 2.684, 0.581, 15.622], ["Cu", 0.896, 2.313, 15.94], ["Cu", 2.684, 3.99, 16.253], ["Cu", 0.896, 5.733, 16.61], ["Cu", 2.684, 7.522, 16.988], ["Cu", 0.896, 0.184, 17.357], ["Cu", 2.684, 1.933, 17.715], ["Cu", 0.897, 3.674, 18.052], ["Cu", 2.684, 5.413, 18.376], ["Cu", 0.896, 7.167, 18.731], ["Cu", 2.684, 8.925, 19.098], ["Cu", 0.896, 1.568, 19.458], ["Cu", 2.684, 3.325, 19.81], ["Cu", 0.896, 5.076, 20.152], ["Cu", 2.684, 6.821, 20.493], ["Cu", 0.896, 8.573, 20.85], ["Cu", 2.684, 1.214, 21.206]], "upper_crystal": {"fills_the_heights_above_A": 21.382, "vectors_A": [[3.5757, 0.0, 0.0], [0.0, 9.1162, 0.0], [-1.7878, 1.7531, 0.3506]], "atoms_A": [["Cu", 2.684, 5.422, 18.402]]}}, "notes_on_the_results": {"doubts": ["In r²SCAN the guest hardly binds to this boundary, if at all, so it wouldn't gather there. Its site lies 3.1 Å from the plane, inside a grain."]}, "run_times": ["r²SCAN relaxation between two leads, in our DFT code (92 atoms): 11 s on one H200.", "r²SCAN relaxation of a bicrystal and its third vector, in our DFT code (204 atoms): 194 s on 32 vCPUs (AMD EPYC).", "r²SCAN relaxation of a bicrystal and its third vector, in our DFT code (204 atoms): 12 s on one H100.", "r²SCAN relaxation between two leads, in our DFT code, 2 runs (92 to 276 atoms): 172 to 1,034 s each on 32 vCPUs (AMD EPYC 9755).", "r²SCAN transmission in our DFT code (414 atoms): 2,064 s on one H100.", "PBEsol transmission in our DFT code, 2 runs (138 to 414 atoms): 113 to 1,246 s each on one H100.", "LAK transmission in our DFT code, 3 runs (138 to 414 atoms): 120 to 2,927 s each on one H100.", "r²SCAN transmission in our DFT code, 2 runs (138 atoms): 1,344 to 2,327 s each on 32 vCPUs (AMD EPYC, Intel Xeon).", "r²SCAN relaxation of a bicrystal and its third vector, in our DFT code, 2 runs (68 atoms): 64 to 80 s each on 16 vCPUs (AMD EPYC, Intel Xeon Platinum 8488C).", "PBEsol transmission in our DFT code (138 atoms): 6,023 s on 32 vCPUs (Intel Xeon)."]}